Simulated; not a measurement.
{"formula": "Ba8PtSi2O14", "space_group": "C2/m", "property": "lattice thermal conductivity", "of": {"temperature_K": 600}, "method": {"name": "the phonons' Boltzmann equation with three-phonon, four-phonon and isotope scattering, and wave-like tunnelling between branches, on forces from r²SCAN", "program": "The DFT code, phono3py 4.13 and FourPhonon 1.3, with our own scripts for the force constants", "known_error": "In our tests near 300 K, some in PBEsol, crystals that were too anharmonic for this method or had imaginary modes came out at 0.3 to 4 times the measured value."}, "notes": ["The crystal is taken as perfectly ordered, and any mixing of its elements on one kind of site, as in a solid solution, would usually lower the conductivity, and greatly if their masses differ widely.", "An element's sites are numbered in the order in which the structure lists them.", "Wavevectors q are in the reciprocal axes of the conventional cell.", "The values leave out spin–orbit coupling.", "The remaining notes are on the crystal's structure and ground state.", "In our tests on compounds of Rh, Ir, Pd, Pt or Au with oxygen or a halogen, the gap in r²SCAN was typically 30 to 50% narrower than HSE06's, which may itself be too wide."], "caution": "Some of these results are doubtful; see the notes after them.", "values": {"conductivity_W_per_m_K": null}, "structure": {"cell": {"a": 20.067, "b": 5.995, "c": 7.517, "beta": 111.21}, "sites": [["Ba", "4i", 0.0942, 0, 0.4643], ["Ba", "4i", 0.1685, 0, 0.991], ["Ba", "4i", 0.3166, 0, 0.7008], ["Ba", "4i", 0.4775, 0, 0.1988], ["Pt", "2a", 0, 0, 0], ["Si", "4i", 0.3301, 0, 0.2913], ["O", "4i", 0.036, 0, 0.7694], ["O", "4i", 0.3296, 0, 0.0738], ["O", "4i", 0.4108, 0, 0.4535], ["O", "8j", 0.0782, 0.2284, 0.1362], ["O", "8j", 0.2114, 0.2764, 0.6779]], "relaxed_in": "r²SCAN", "starting_structure": "a guess, made by putting other elements into another crystal's structure, and relaxing or resizing it with learned potentials"}, "ground_state": {"method": "r²SCAN", "program": "dft", "energy_above_hull_meV_per_atom": 0, "magnetic_order": "none"}, "notes_on_the_results": {"notes": ["The conductivity isn't settled, since at 600 K the calculated widths of its phonons are on average 29.2% of their frequencies, counting none as over 100%, and we trust this perturbation theory only up to 8%. Without four-phonon scattering, whose calculated rates are unsure once they are so high, the mean width would be 9.4%. The fitted force constants give no imaginary phonon.", "The solution itself came to 0.57 W/(m K), as a mean over directions. That and the figures below may be far off, and count as no values. In our tests, crystals that were too anharmonic mostly came out at 0.4 to 0.9 times their measured conductivities, but CuI at 4 times. The force constants were fitted to the forces in 70 randomly displaced supercells, with Born charges found by perturbation theory with r²SCAN.", "By direction, the solution came to 0.53 W/(m K) along a, 0.67 along b and 0.54 along c, and its principal values are 0.49, 0.56 and 0.67. The lowest lies 27° from the normal to b and c.", "The heat capacity is 2.30 MJ/(m³ K). In displacements as large as classical thermal motion's, the cubic forces are 22% of the harmonic ones. The strongest bonds set that figure, which says little of a loosely held atom. Over all the modes, most of which carry little heat, the phonons' widths are on average 29.2% of their frequencies, and would be 9.4% without four-phonon scattering. Four-phonon collisions make 41% of the scattering of those that carry the heat.", "Half of the heat is carried by phonons below 224 cm⁻¹, and nine tenths below 528, in a spectrum that reaches 953 and whose widest gap runs from 586 to 827. Half is carried by free paths of over 0.48 nm, in modes that hold 4.1% of the heat capacity. Half is carried by phonons that are faster than 1.6 km/s, and half by those that live longer than 0.32 ps. These medians follow whichever modes still carry the heat, so more scattering can raise them.", "By frequency, in steps of 100 cm⁻¹ from zero, the shares of the heat are 32, 14, 12, 10, 15 and 15%, with 2% above 600. By branch, counted from the lowest at each wavevector, the first 6 carry 8, 11, 5, 1, 1 and 1%, and the other 69 together 74%.", "These are the 8 modes with the largest shares of the heat on this mesh of 210 wavevectors, each with its number of equivalent wavevectors, its frequency, speed and lifetime, and their joint share: branch 2 at q = (0, 1/7, 0), ×2, 21 cm⁻¹, 2.6 km/s, 3.0 ps, 3.2%; branch 1 at q = (1/3, 0, 0), ×2, 14 cm⁻¹, 2.4 km/s, 5.6 ps, 3.2%; branch 3 at q = (1/3, 0, 0), ×2, 31 cm⁻¹, 5.0 km/s, 0.51 ps, 1.3%; branch 2 at q = (1/3, 1/7, −1/5), ×4, 32 cm⁻¹, 2.5 km/s, 0.71 ps, 1.1%; branch 2 at q = (1/3, 1/7, 0), ×4, 25 cm⁻¹, 2.4 km/s, 0.74 ps, 1.0%; branch 1 at q = (0, 1/7, 0), ×2, 15 cm⁻¹, 2.2 km/s, 1.2 ps, 0.9%; branch 2 at q = (2/3, 0, −1/5), ×2, 34 cm⁻¹, 2.7 km/s, 1.0 ps, 0.9%; branch 41 at q = (1/3, 1/7, 0), ×4, 234 cm⁻¹, 4.9 km/s, 0.20 ps, 0.8%. The modes nearest Γ also stand for the longer waves that the mesh misses, so their shares, and those of the lowest frequencies, depend on the mesh. The four-phonon rates are sampled at random, so the lifetime and share of a mode that is scattered mostly that way can be far off.", "It would be 45% higher without four-phonon scattering, the same with one isotope of each element, and the same by relaxation times, which treat every collision as resisting the flow. Tunnelling between modes gives 79% of it, or 0.46 W/(m K), which is left out of the shares of the heat above. In grains of 100 nm, whose walls scatter every phonon, it is 0.57 W/(m K), or 100% as much. That includes 0.46 W/(m K) of tunnelling, which was calculated again with the walls' scattering added to the modes' widths. Of the heat in those grains, tunnelling aside, half is carried below 225 cm⁻¹ and nine tenths below 528, and the lowest three branches carry 23%. With tunnelling, the conductivity within such a grain is 0.53 W/(m K) along a, 0.67 along b and 0.54 along c. Tunnelling isn't calculated again for the mean values without four-phonon scattering and with one isotope of each element, but is held at 0.46 W/(m K).", "By the fitted force constants, the lowest optical mode at Γ is 44 cm⁻¹, moving the atoms mostly along b, with 60% of its kinetic energy on Ba (49% on Ba1) and 38% on O (34% on O5); and the lowest mode of the waves that double the cell, at q = (0, 0, 1/2), is 11 cm⁻¹, with 92% of its kinetic energy on O (70% on O5 and 21% on O2). Under 40 cm⁻¹ the fit can be off by tens of cm⁻¹, and can hide a weak instability. A mode can be low because its atoms are heavy, so these shares needn't show which atom is held most loosely.", "At 600 K its phonons are strongly damped. Heat then also shifts their frequencies, which is left out, and can change the value by a third or more. The widths and the four-phonon share may be too high, and the conductivity too low, since the crystal has stiff bonds, with phonons up to 953 cm⁻¹, and where such bonds swing, as in a molecular ion, this method can overstate four-phonon scattering.", "Its harmonic spectrum, by frozen waves, leaves it unsettled whether any mode is imaginary. The lowest came out at 11i cm⁻¹ at q = (1, 0, 1/2).", "The remaining notes are on the crystal's structure and ground state.", "The crystal's relaxation began in space group C2 with 25 atoms in the primitive cell, and ended within 0.03 Å of the higher symmetry of space group C2/m."]}, "run_times": {"this_property": ["Drawing of randomly displaced supercells: 2 s on 4 vCPUs (AMD EPYC).", "r²SCAN single point, 74 runs: from 8 s (100 atoms, 2 k-points) to 42 s (125 atoms, 4 k-points) on 16 vCPUs, summing to 21 min.", "r²SCAN DFPT permittivity and Born charges with their ground state (25 atoms, 48 k-points, further k-points of its own for the field's response): 29 s on 16 vCPUs (AMD EPYC).", "phono3py and FourPhonon, phonon Boltzmann transport with three-phonon scattering and randomly sampled four-phonon processes, after a fit of force constants to given forces (25 atoms, 210 three-phonon q-points): 5.8 min on 16 vCPUs (Intel Xeon).", "Together these used 7.2 vCPU-hours."]}}